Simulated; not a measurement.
{"formula": "ZnGa2GeN4", "space_group": "I-42m", "property": "point defect", "of": {"defect": "Ge vacancy"}, "method": {"name": "r²SCAN supercell at one k-point, searched from several starting structures in PBEsol, corrected for its size, and set against HSE06's band edges", "program": "VASP 6.6.1, with our DFT code for the band edges and the permittivity, and pydefect 0.10.1 for the correction", "known_error": "This sort of defect wasn't checked systematically, but donors' levels deeper than 0.1 eV were 0.4 eV from measured ones on average, and anion vacancies' 0.6 eV; formation energies were 0.5 eV off for Schottky and Frenkel pairs, nearly all in halides, and a like calculation of neutral oxygen vacancies was 0.8 eV off."}, "notes": ["Charges from +4 to −4 were calculated, in a supercell of 80 atoms whose images lie 10.0 Å apart. There, at one mean-value k-point, away from Γ, VASP relaxed 57 defect structures with PBEsol, and then, with r²SCAN, the best at each charge that the defect held. A relaxation stops, often at its first step in the second functional, once it is predicted to gain under 4 meV more in the first or 8 meV in the second, and that gain is counted. One that runs out of steps may have up to 50 meV left. The size correction (after Kumagai and Oba) uses a static permittivity of 9.9 to 10.1 by axis.", "At a charge of −2 or above, the vacancy's holes can bond the anions around it in many ways. So further starting structures brought those anions together, or moved one towards the empty site. The most promising new structures, if any, were also relaxed in r²SCAN, and count where it finds them clearly lower. A still lower one isn't ruled out.", "The remaining notes are on the crystal's structure and ground state.", "The gap in r²SCAN is typically 20 to 30% too narrow, by our tests."], "caution": "Some of these results are doubtful; see the notes after them.", "structure": {"cell": {"a": 4.524, "c": 8.867}, "sites": [["Zn", "2a", 0, 0, 0], ["Ga", "4d", 0, 0.5, 0.25], ["Ge", "2b", 0, 0, 0.5], ["N", "8i", 0.234, 0.234, 0.3748]], "relaxed_in": "r²SCAN", "starting_structure": "a calculated one from the Alexandria database"}, "values": {"host_band_gap_eV": 2.99, "stable_charges": [4, 3, 2, 1, 0, -1, -2], "further_charges_may_be_stable": true, "transition_levels": [{"charges": "+4/+3", "above_valence_band_eV": 0.45, "below_conduction_band_eV": 2.54}, {"charges": "+3/+2", "above_valence_band_eV": 0.62, "below_conduction_band_eV": 2.37}, {"charges": "+2/+1", "above_valence_band_eV": 1.12, "below_conduction_band_eV": 1.87}, {"charges": "+1/0", "above_valence_band_eV": 1.7, "below_conduction_band_eV": 1.29}, {"charges": "0/-1", "above_valence_band_eV": 2.03, "below_conduction_band_eV": 0.96}, {"charges": "-1/-2", "above_valence_band_eV": 2.49, "below_conduction_band_eV": 0.5}], "formation_energy_with_fermi_level_at_valence_band_top_eV": {"+4": 3.74, "+3": 4.19, "+2": 4.81, "+1": 5.93, "0": 7.62, "-1": 9.65, "-2": 12.15, "-3": 15.14, "-4": 18.54}, "formation_energy_with_fermi_level_in_mid_gap_eV": 7.42, "growth_for_these_energies": {"chemical_potentials_from_elements_at_0_K_eV": {"Ge": 0.0}, "in_equilibrium_with": ["the phases into which the crystal would decompose, in its place", "elemental Ge", "elemental Zn", "solid ZnGeN₂ from the Materials Project"]}, "unpaired_electrons": {"+4": 0, "+3": 1, "+2": 0, "+1": 1, "0": 0, "-1": 3, "-2": 2}, "capture_of_a_carrier": {"charge_before": 0, "captures": "hole", "zero_phonon_line_eV": 1.7, "relaxation_energy_eV": 0.58, "mean_phonon_energy_meV": 61, "huang_rhys_factor": 9.6, "classical_barrier_to_nonradiative_capture_eV": 0.53, "emission_peak_if_radiative_eV": 1.11, "emission_width_at_300_K_eV": 0.49}}, "ground_state": {"method": "r²SCAN", "program": "our DFT code", "energy_above_hull_meV_per_atom": 6, "magnetic_order": "none"}, "notes_on_the_results": {"notes": ["Aligned by the mean electrostatic potential, HSE06's valence-band top lies 0.61 eV below r²SCAN's, and its conduction-band bottom 0.28 eV above r²SCAN's, whose gap is 2.11 eV with the supercell's settings. Unless it is said below, a deep level stays put while those edges move, so its depth changes by that edge's shift.", "At a charge of −2, with two unpaired electrons and 79% of the atoms' spin on four N, its 4 nearest N (at first 1.86 Å away) move about 0.15 Å outwards. At a charge of −1, with three unpaired electrons and 81% of the atoms' spin on four N, its 4 nearest N (at first 1.86 Å away) move about 0.15 Å outwards. At a charge of 0, one N atom nearby moves 2.1 Å, into the empty site, and then has 3 N at 1.51 Å. At a charge of +1, with one unpaired electron and 48% of the atoms' spin on one N, one N atom nearby moves 2.3 Å, into the empty site, and then has 3 N at 1.44 Å. At a charge of +2, one N atom nearby moves 2.4 Å, into the empty site, and then has 3 N at 1.36 to 1.39 Å.", "By these energies the crystal can't form from N₂ at 1000 K and 1 bar (−1.03 eV for N), so, of the growths that its competing phases allow, the one that needs the least of that gas is taken, whether or not it is the best. These energies put the crystal 6 meV per atom above its competing phases of other formulas, which is within the functional's error, so it is taken as level with them, which narrows the chemical potentials' range or fixes them.", "At a charge of 0 the defect can capture a hole from the valence-band top, which frees 1.70 eV. The atoms then move, by 1.4 amu^½ Å in mass-weighted distance, and give 0.58 eV to phonons, so the emission peaks at 1.11 eV. Of that relaxation, 0.13 eV is the correction for the cell's size, mostly for the ions' polarisation beyond it. The motion and its forces are only those within the cell. By the forces that set off that motion, the phonons' mean energy is 61 meV, and so the Huang–Rhys factor is 9.6. That makes the band 0.44 eV wide at half its height in the cold, and 0.49 eV at 300 K. The two states' parabolas cross 0.53 eV up, which is the classical barrier to capture without light. Any error in HSE06's gap passes into these energies. Stiff modes rule the phonons' mean energy, so the Huang–Rhys factor is a lower bound. In our tests in GaN, this method's emission peaks were 0.15 to 0.9 eV too low.", "With the Fermi level at the conduction-band bottom, Ga on Ge's site and a distant vacancy of Ga together cost 2.7 eV less, so there this vacancy may turn into such a pair.", "The size correction reaches 4.2 eV, so the energy at a charge of +4, −3 and −4 is less sure. The level (+4/+3) lies inside r²SCAN's own valence band, and would leave the gap if it moved with that edge to HSE06's. The charge +3 is stable by only 0.09 eV, which is within this method's error, so it may not be stable at all. Its structure at a charge of +4 and +3 isn't described here, and may differ by bonds that are broken or made. Each charge's spin was chosen at a k-point that splits degenerate levels, and in PBEsol unless another came close there, so a higher one may be the true one. At a charge of 0, +1 and +2 it has in effect become N on Ge's site beside a vacancy of N. No barrier to that change was calculated, so a plain vacancy may persist, with other levels. Only the nearest neighbours are listed, so longer bonds may be left out. HSE06 often makes so wide a gap too narrow, by a few tenths of an eV or, in the widest, by over 2 eV, so levels may lie further from one edge or both than is given, and one just inside the true gap may be missed. The edges' error also passes into the formation energies of charged states, and of those with a shallow or localised carrier."]}, "run_times": {"this_property": ["Our DFT code, r²SCAN single point (8 atoms, 5×5×5 k-mesh): 7 s on 4 vCPUs (AMD EPYC).", "Our DFT code, HSE06 single point (8 atoms, 5×5×5 k-mesh): 13 s on 16 vCPUs (AMD EPYC).", "Our DFT code, r²SCAN single point with band energies (8 atoms, 245 k-points, bands at 4 k-points): 8 s on 4 vCPUs (AMD EPYC).", "Our DFT code, r²SCAN DFPT Γ-point phonons, permittivity and Born charges with their ground state (8 atoms, 147 k-points, further k-points of its own for the field's response): 83 s on 4 vCPUs (Intel Xeon Platinum 8488C).", "pydefect, finite-size charge corrections, 56 runs: 2 to 5 s each on 4 vCPUs, summing to 2.4 min.", "Its runs, timed or not, include those on the perfect crystal, and any on an element, but not those behind its hull of competing phases."]}}